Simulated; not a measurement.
{"material": "LaSc₀.₅In₀.₅O₃/Ba₀.₅Pb₀.₅Zr₀.₇₅Ge₀.₂₅O₃ on BaZr₀.₇₅Sn₀.₂₅O₃(001)", "family": "junctions of perovskite oxides", "design": {"substrate": "BaZr0.75Sn0.25O3", "face": "001", "first": "LaSc0.5In0.5O3", "second": "Ba0.5Pb0.5Zr0.75Ge0.25O3"}, "junction": "LaSc₀.₅In₀.₅O₃/Ba₀.₅Pb₀.₅Zr₀.₇₅Ge₀.₂₅O₃ on BaZr₀.₇₅Sn₀.₂₅O₃(001)", "structure": "perovskite", "substrate": "BaZr₀.₇₅Sn₀.₂₅O₃", "face": "(001)", "method": {"program": "dft", "version": "0.2.0 for most permittivities and relaxations of superlattices", "settings": "PAW at 520 eV. Each layer is relaxed in r²SCAN as a strained bulk crystal. Its band edges are those of a dielectric-dependent hybrid, which is PBE0 with its share of exact exchange set once to the inverse of the layer's electronic permittivity in r²SCAN. r²SCAN adds the shifts from a finer k-mesh and from spin–orbit coupling. The potentials at the atoms of an r²SCAN superlattice line up the two layers, whose middles are held while the interfaces relax, and the barriers are the mean of its two interfaces'."}, "check_against_measurements": {"summary": "The barrier for holes was compared with five measured junctions (Schafranek et al., 2011; Treske et al., 2015; Baniecki et al., 2017; Kim et al., 2019; Hoffmann et al., 2026), which are too few for a verdict. Two of the five are photoemission values that their authors think 0.3 and 0.4 eV too small, and two more junctions were left out since laboratories disagree. Its mean error was 0.58 eV in a value, more than the measured values' mean size of 0.34 eV, and 0.43 eV in a change between two junctions, which beats predicting no change (0.73 eV) only through one of the five. Two barriers calculated as 1.1 eV were measured as 0.16 and 0.30 eV, and one calculated as −0.54 eV as 0.15 eV. HSE06, which hadn't been chosen beforehand, did better on the same five, with 0.37 eV in a value and 0.16 eV in a change. The barrier for electrons did worse than predicting no change, with a mean error of 1.2 eV on six junctions, whose values were derived from valence offsets and gaps, or from tunnelling fits that their authors call underestimates (Kim et al., 2017 and 2019; Cho et al., 2021). Alloys and the gaps are unchecked.", "properties": {"barrier for holes": {"bar": "missed, with too few cases, an error in a change of 0.43 eV, against a bar of 0.35 and 0.73 for predicting no change, and an error in a value of 0.58 eV, against a bar of 0.17", "least_change_taken_as_resolved": "0.75 eV"}}, "failed": {"barrier for electrons": "an error in a change of 0.83 eV, against a bar of 0.13 and 0.27 for predicting no change"}}, "warnings": "An alloy is one small ordered cell, the interfaces are undoped, and the atoms don't vibrate. Whether a layer could be grown, or would relax its strain, separate or take another structure, is untested. Each bulk layer keeps a centre of inversion, so a ferroelectric is calculated unpolarised. The superlattice's free planes can polarise. In five junctions with a titanate, barring their moves in the plane changed the r²SCAN line-up by up to 0.05 eV. Relaxed in the DFT code's r²SCAN, eleven alloys' lattice constants lay from 0.1% below to 0.8% above the interpolated ones, so an alloy's strains can be out by that much. Two B cations in equal amounts are in rock-salt order, whose gap may be far from a random alloy's. The layers share an AO plane at one interface and a BO₂ plane at the other, and the barriers are the mean of the two. Those planes leave no charge even where the cations' valences differ, so any electron gas is left out.", "definitions": "The barrier for electrons is the second layer's conduction edge less the first's, and that for holes is the first's valence edge less the second's. Of the four methods, the last is the result, and the only one that the check against measurements speaks of. The substrate only sets the lattice in the plane. Strain is positive under tension, against a lattice that in an alloy is interpolated linearly between calculated ones.", "barriers_from_the_first_layer_into_the_second_eV": {"r²SCAN": {"electrons": -0.896, "holes": -0.033}, "HSE06": {"electrons": -0.911, "holes": -0.231}, "dielectric-dependent hybrid": {"electrons": -0.99, "holes": -0.328}, "that hybrid with spin–orbit coupling": {"electrons": -1.123, "holes": -0.322}}, "calculated_alignment": "straddling (type I)", "layers": [{"material": "LaSc₀.₅In₀.₅O₃", "is_an_ordered_model_of_an_alloy": true, "strains_along_the_cell_vectors_in_the_plane_percent": [2.33, 2.33], "principal_strains_in_the_plane_percent": [2.33, 2.33], "strain_along_the_growth_percent": -2.07, "mean_bonds_A": {"In–O": 2.192, "Sc–O": 2.125}, "mean_B_O_B_angles_degrees": {"in the plane": 147.7, "across the plane": 142.2}, "electronic_permittivity_r2scan": 4.53, "share_of_exact_exchange": 0.221, "orbitals_of_the_edges_r2scan": {"valence": {"O 2p": 0.952, "In 4d": 0.012, "La 5p": 0.024, "La 5d": 0.006}, "conduction": {"O 2s": 0.031, "O 2p": 0.042, "In 5p": 0.042, "Sc 3d": 0.347, "La 6s": 0.006, "La 5d": 0.306, "La 4f": 0.225}}, "gap_eV": {"r²SCAN": 4.633, "HSE06": 5.67, "dielectric-dependent hybrid": 6.128, "that hybrid with spin–orbit coupling": 6.128}, "structure_before_relaxing_A": {"symbols": ["O", "O", "O", "O", "O", "O", "O", "O", "O", "O", "O", "O", "In", "Sc", "Sc", "In", "La", "La", "La", "La"], "cell": [[5.921, 0.0, 0.0], [0.0, 5.921, 0.0], [0.0, 0.0, 8.069553]], "positions": [[1.332225, 1.628275, -0.201755], [4.292725, 1.332225, 0.201755], [1.628275, 4.588775, -0.201755], [4.588775, 4.292725, 0.201755], [0.296027, 0.0, 2.017388], [2.664473, 2.9605, 2.017388], [1.332225, 1.628275, 4.236531], [4.292725, 1.332225, 3.833022], [1.628275, 4.588775, 4.236531], [4.588775, 4.292725, 3.833022], [-0.296027, 0.0, 6.052165], [3.256527, 2.9605, 6.052165], [0.0, 0.0, 0.0], [2.9605, 2.9605, 0.0], [0.0, 0.0, 4.034777], [2.9605, 2.9605, 4.034777], [2.9605, 0.0, 2.017388], [0.0, 2.9605, 2.017388], [2.9605, 0.0, 6.052165], [0.0, 2.9605, 6.052165]]}, "structure_after_relaxing_A": {"symbols": ["O", "O", "O", "O", "O", "O", "O", "O", "O", "O", "O", "O", "In", "Sc", "Sc", "In", "La", "La", "La", "La"], "cell": [[5.921, 0.0, 0.0], [0.0, 5.921, 0.0], [0.00697, 0.0, 8.013019]], "positions": [[1.226699, 1.804612, 7.582031], [4.121153, 1.208872, 0.44908], [1.806817, 4.712128, 7.563939], [4.70127, 4.116388, 0.430989], [0.642217, 0.246507, 2.02878], [2.321768, 3.207007, 1.977729], [1.164138, 1.751628, 4.45559], [4.183714, 1.155888, 3.575521], [1.744255, 4.765112, 4.437498], [4.763832, 4.169372, 3.55743], [5.285753, -0.246507, 5.984239], [3.606202, 2.713993, 6.03529], [0.0, 0.0, 0.0], [2.9605, 2.9605, 0.0], [0.003485, 0.0, 4.00651], [2.963985, 2.9605, 4.00651], [3.015094, -0.273118, 2.007889], [-0.051109, 2.687382, 1.998621], [2.912876, 0.273118, 6.005131], [0.058079, 3.233618, 6.014399]]}}, {"material": "Ba₀.₅Pb₀.₅Zr₀.₇₅Ge₀.₂₅O₃", "is_an_ordered_model_of_an_alloy": true, "strains_along_the_cell_vectors_in_the_plane_percent": [2.19, 2.19], "principal_strains_in_the_plane_percent": [2.19, 2.19], "strain_along_the_growth_percent": -0.59, "mean_bonds_A": {"Zr–O": 2.113, "Ge–O": 1.968}, "mean_B_O_B_angles_degrees": {"in the plane": 173.9, "across the plane": 175.8}, "electronic_permittivity_r2scan": 5.03, "share_of_exact_exchange": 0.199, "orbitals_of_the_edges_r2scan": {"valence": {"O 2p": 0.779, "Pb 6s": 0.192, "Pb 6p": 0.026}, "conduction": {"O 2s": 0.16, "O 2p": 0.12, "Zr 5s": 0.018, "Zr 4d": 0.38, "Ge 4s": 0.294, "Pb 6p": 0.023}}, "gap_eV": {"r²SCAN": 3.704, "HSE06": 4.528, "dielectric-dependent hybrid": 4.811, "that hybrid with spin–orbit coupling": 4.683}, "structure_before_relaxing_A": {"symbols": ["O", "O", "O", "O", "O", "O", "O", "O", "O", "O", "O", "O", "Zr", "Zr", "Zr", "Ge", "Ba", "Pb", "Ba", "Pb"], "cell": [[5.921, 0.0, 0.0], [0.0, 5.921, 0.0], [0.0, 0.0, 8.088091]], "positions": [[1.332225, 1.628275, -0.202201], [4.292725, 1.332225, 0.202201], [1.628275, 4.588775, -0.202201], [4.588775, 4.292725, 0.202201], [0.296052, 0.0, 2.022023], [2.664448, 2.9605, 2.022023], [1.332225, 1.628275, 4.246247], [4.292725, 1.332225, 3.841844], [1.628275, 4.588775, 4.246247], [4.588775, 4.292725, 3.841844], [-0.296052, 0.0, 6.066068], [3.256552, 2.9605, 6.066068], [0.0, 0.0, 0.0], [2.9605, 2.9605, 0.0], [0.0, 0.0, 4.044045], [2.9605, 2.9605, 4.044045], [2.9605, 0.0, 2.022023], [0.0, 2.9605, 2.022023], [2.9605, 0.0, 6.066068], [0.0, 2.9605, 6.066068]]}, "structure_after_relaxing_A": {"symbols": ["O", "O", "O", "O", "O", "O", "O", "O", "O", "O", "O", "O", "Zr", "Zr", "Zr", "Ge", "Ba", "Pb", "Ba", "Pb"], "cell": [[5.921, 0.0, 0.0], [0.0, 5.921, 0.0], [0.081699, -0.0, 8.145408]], "positions": [[1.593705, 1.464975, 8.020739], [4.408438, 1.46443, 0.12417], [1.594261, 4.456569, 8.021238], [4.408994, 4.456024, 0.124669], [0.14369, 0.000189, 2.057413], [3.010285, 2.960264, 2.173593], [1.580066, 1.552242, 4.166307], [4.422673, 1.552237, 3.979456], [1.580026, 4.368763, 4.165952], [4.422633, 4.368757, 3.979101], [5.859009, -0.00019, 6.087994], [2.992414, 2.960736, 5.971815], [0.0, 0.0, 0.0], [2.9605, 2.9605, -0.0], [0.040849, -0.0, 4.072704], [3.001349, 2.9605, 4.072704], [2.934694, 1.4e-05, 2.061777], [-0.366065, 2.96069, 2.157759], [3.068005, -1.4e-05, 6.083631], [0.447764, 2.96031, 5.987649]]}}], "superlattice": {"thicknesses_A": {"Ba₀.₅Pb₀.₅Zr₀.₇₅Ge₀.₂₅O₃": 22.4, "LaSc₀.₅In₀.₅O₃": 26.0}, "atoms_held": [1, 3, 6, 8, 11, 14, 17, 20, 23, 26, 29, 31, 34, 36, 39, 42, 45, 48, 51, 53, 56, 59, 63, 66, 70, 73, 76, 79, 82, 85, 89, 92, 95, 98, 102, 105, 108, 111, 115, 118], "structure_before_relaxing_A": {"symbols": ["O", "O", "O", "O", "O", "O", "O", "O", "O", "O", "O", "O", "O", "O", "O", "O", "O", "O", "O", "O", "O", "O", "O", "O", "O", "O", "O", "O", "O", "O", "O", "O", "O", "Zr", "Zr", "Zr", "Zr", "Zr", "Zr", "Zr", "Zr", "Ge", "Ge", "Ge", "Ba", "Ba", "Ba", "Pb", "Pb", "Pb", "Ba", "Ba", "Pb", "Pb", "Pb", "O", "O", "O", "O", "O", "O", "O", "O", "O", "O", "O", "O", "O", "O", "O", "O", "O", "O", "O", "O", "O", "O", "O", "O", "O", "O", "O", "O", "O", "O", "O", "O", "O", "O", "O", "O", "O", "O", "O", "In", "In", "In", "Sc", "Sc", "Sc", "Sc", "Sc", "Sc", "Sc", "In", "In", "In", "La", "La", "La", "La", "La", "La", "La", "La", "La", "La", "La", "La", "La"], "cell": [[5.921, 0.0, 0.0], [0.0, 5.921, 0.0], [0.247325, 0.0, 48.442184]], "positions": [[1.759331, 1.464975, 48.317515], [1.593705, 1.464975, 8.020739], [1.675404, 1.464975, 16.166147], [4.490137, 1.46443, 8.269578], [4.571836, 1.46443, 16.414986], [1.759887, 4.456569, 48.318014], [1.594261, 4.456569, 8.021238], [1.67596, 4.456569, 16.166646], [4.490693, 4.456024, 8.270077], [4.572392, 4.456024, 16.415485], [0.14369, 0.000189, 2.057413], [0.225389, 0.000189, 10.202821], [0.307088, 0.000189, 18.348229], [3.010285, 2.960264, 2.173593], [3.091984, 2.960264, 10.319001], [3.173683, 2.960264, 18.464409], [1.580066, 1.552242, 4.166307], [1.661765, 1.552242, 12.311715], [1.743464, 1.552242, 20.457123], [4.422673, 1.552237, 3.979456], [4.504372, 1.552237, 12.124864], [4.586071, 1.552237, 20.270272], [1.580026, 4.368763, 4.165952], [1.661725, 4.368763, 12.31136], [1.743424, 4.368763, 20.456768], [4.422633, 4.368757, 3.979101], [4.504332, 4.368757, 12.124509], [4.586031, 4.368757, 20.269917], [5.859009, 5.92081, 6.087994], [5.940708, 5.92081, 14.233402], [2.992414, 2.960736, 5.971815], [3.074113, 2.960736, 14.117223], [3.155812, 2.960736, 22.262631], [0.0, 0.0, 0.0], [0.081699, 0.0, 8.145408], [0.163398, 0.0, 16.290816], [3.042199, 2.9605, 8.145408], [3.123898, 2.9605, 16.290816], [0.040849, 0.0, 4.072704], [0.122548, 0.0, 12.218112], [0.204247, 0.0, 20.36352], [3.001349, 2.9605, 4.072704], [3.083048, 2.9605, 12.218112], [3.164747, 2.9605, 20.36352], [2.934694, 1.4e-05, 2.061777], [3.016393, 1.4e-05, 10.207185], [3.098092, 1.4e-05, 18.352593], [5.554935, 2.96069, 2.157759], [5.636634, 2.96069, 10.303167], [5.718333, 2.96069, 18.448575], [3.068005, 5.920986, 6.083631], [3.149704, 5.920986, 14.229039], [0.447764, 2.96031, 5.987649], [0.529463, 2.96031, 14.133057], [0.611162, 2.96031, 22.278465], [1.446144, 1.804612, 23.972138], [1.453114, 1.804612, 31.985158], [1.460084, 1.804612, 39.998176], [4.347568, 1.208872, 24.852206], [4.354538, 1.208872, 32.865226], [4.361508, 1.208872, 40.878244], [4.121153, 1.208872, 0.44908], [2.026262, 4.712128, 23.954046], [2.033232, 4.712128, 31.967065], [2.040202, 4.712128, 39.980085], [4.927685, 4.116388, 24.834115], [4.934655, 4.116388, 32.847134], [4.941625, 4.116388, 40.860153], [4.70127, 4.116388, 0.430989], [0.868632, 0.246507, 26.431906], [0.875602, 0.246507, 34.444926], [0.882572, 0.246507, 42.457944], [2.548183, 3.207007, 26.380856], [2.555153, 3.207007, 34.393874], [2.562123, 3.207007, 42.406893], [1.390553, 1.751628, 28.858716], [1.397523, 1.751628, 36.871735], [1.404493, 1.751628, 44.884754], [4.410129, 1.155888, 27.978647], [4.417099, 1.155888, 35.991666], [4.424069, 1.155888, 44.004686], [1.97067, 4.765112, 28.840624], [1.97764, 4.765112, 36.853643], [1.98461, 4.765112, 44.866662], [4.990247, 4.169372, 27.960556], [4.997217, 4.169372, 35.973575], [5.004187, 4.169372, 43.986594], [5.505198, 5.674493, 22.374346], [5.512168, 5.674493, 30.387365], [5.519138, 5.674493, 38.400384], [5.526108, 5.674493, 46.413404], [3.832617, 2.713993, 30.438416], [3.839587, 2.713993, 38.451436], [3.846557, 2.713993, 46.464454], [0.226415, 0.0, 24.403126], [0.233385, 0.0, 32.416146], [0.240355, 0.0, 40.429164], [3.186915, 2.9605, 24.403126], [3.193885, 2.9605, 32.416146], [3.200855, 2.9605, 40.429164], [2.9605, 2.9605, -0.0], [0.2299, 0.0, 28.409636], [0.23687, 0.0, 36.422655], [0.24384, 0.0, 44.435674], [3.1904, 2.9605, 28.409636], [3.19737, 2.9605, 36.422655], [3.20434, 2.9605, 44.435674], [3.241509, 5.647882, 26.411015], [3.248479, 5.647882, 34.424034], [3.255449, 5.647882, 42.437053], [0.175306, 2.687382, 26.401748], [0.182276, 2.687382, 34.414766], [6.110246, 2.687382, 42.427786], [3.132321, 0.273118, 22.395238], [3.139291, 0.273118, 30.408257], [3.146261, 0.273118, 38.421276], [3.153231, 0.273118, 46.434296], [0.284494, 3.233618, 30.417525], [0.291464, 3.233618, 38.430544], [0.298434, 3.233618, 46.443563]]}, "structure_after_relaxing_A": {"symbols": ["O", "O", "O", "O", "O", "O", "O", "O", "O", "O", "O", "O", "O", "O", "O", "O", "O", "O", "O", "O", "O", "O", "O", "O", "O", "O", "O", "O", "O", "O", "O", "O", "O", "Zr", "Zr", "Zr", "Zr", "Zr", "Zr", "Zr", "Zr", "Ge", "Ge", "Ge", "Ba", "Ba", "Ba", "Pb", "Pb", "Pb", "Ba", "Ba", "Pb", "Pb", "Pb", "O", "O", "O", "O", "O", "O", "O", "O", "O", "O", "O", "O", "O", "O", "O", "O", "O", "O", "O", "O", "O", "O", "O", "O", "O", "O", "O", "O", "O", "O", "O", "O", "O", "O", "O", "O", "O", "O", "O", "In", "In", "In", "Sc", "Sc", "Sc", "Sc", "Sc", "Sc", "Sc", "In", "In", "In", "La", "La", "La", "La", "La", "La", "La", "La", "La", "La", "La", "La", "La"], "cell": [[5.921, 0.0, 0.0], [0.0, 5.921, 0.0], [0.247325, 0.0, 48.442184]], "positions": [[1.58845, 1.601175, 48.033196], [1.593705, 1.464975, 8.020739], [1.678786, 1.460652, 16.172765], [4.490137, 1.46443, 8.269578], [4.627006, 1.527442, 16.506625], [1.903928, 4.617226, 48.041144], [1.594261, 4.456569, 8.021238], [1.638956, 4.441965, 16.169467], [4.490693, 4.456024, 8.270077], [4.503414, 4.532391, 16.389637], [0.206186, -0.161717, 2.053688], [0.225389, 0.000189, 10.202821], [0.347545, 0.15843, 18.385403], [3.011213, 2.945515, 2.2097], [3.091984, 2.960264, 10.319001], [2.996178, 2.993041, 18.478735], [1.620936, 1.512147, 4.158617], [1.661765, 1.552242, 12.311715], [1.787915, 1.492075, 20.605456], [4.431315, 1.500818, 4.045199], [4.504372, 1.552237, 12.124864], [4.570548, 1.56586, 20.114051], [1.602951, 4.339782, 4.213549], [1.661725, 4.368763, 12.31136], [1.821501, 4.436473, 20.577773], [4.439293, 4.349863, 3.963257], [4.504332, 4.368757, 12.124509], [4.541209, 4.4153, 20.270934], [5.881695, 5.724682, 6.069485], [5.940708, 5.92081, 14.233402], [3.052933, 2.963549, 5.984816], [3.074113, 2.960736, 14.117223], [3.446123, 2.802748, 22.211078], [-0.025945, 0.068261, -0.003467], [0.081699, 0.0, 8.145408], [0.162642, -0.062854, 16.285209], [3.042199, 2.9605, 8.145408], [3.11976, 2.960195, 16.34953], [0.06197, 0.199411, 4.075613], [0.122548, 0.0, 12.218112], [0.207217, -0.241875, 20.390503], [2.989451, 3.002824, 4.088238], [3.083048, 2.9605, 12.218112], [3.200033, 2.942489, 20.37578], [2.960866, 0.002669, 2.11442], [3.016393, 1.4e-05, 10.207185], [3.108726, -0.022774, 18.380601], [5.575143, 3.220262, 2.185676], [5.636634, 2.96069, 10.303167], [5.8919, 2.581306, 18.408598], [3.068184, 5.951813, 6.092405], [3.149704, 5.920986, 14.229039], [0.349131, 3.246792, 5.983656], [0.529463, 2.96031, 14.133057], [0.310078, 2.683156, 22.295086], [1.501459, 1.746896, 24.022964], [1.453114, 1.804612, 31.985158], [1.46406, 1.80535, 39.999488], [4.365252, 1.236409, 24.683932], [4.354538, 1.208872, 32.865226], [4.370023, 1.221324, 40.900981], [4.237552, 1.230685, 0.127182], [2.167936, 4.843929, 24.001602], [2.033232, 4.712128, 31.967065], [2.03854, 4.713892, 39.984589], [4.901582, 4.169949, 24.796719], [4.934655, 4.116388, 32.847134], [4.93687, 4.128019, 40.878202], [4.668495, 4.214867, 0.210183], [0.859996, 0.241503, 26.413913], [0.875602, 0.246507, 34.444926], [0.881691, 0.253836, 42.46485], [2.554018, 3.212631, 26.318008], [2.555153, 3.207007, 34.393874], [2.561584, 3.209369, 42.415387], [1.40482, 1.750006, 28.835757], [1.397523, 1.751628, 36.871735], [1.37833, 1.770823, 44.901574], [4.428918, 1.178787, 27.906909], [4.417099, 1.155888, 35.991666], [4.40301, 1.139087, 44.062587], [1.972305, 4.760038, 28.825852], [1.97764, 4.765112, 36.853643], [2.007432, 4.795402, 44.859579], [4.997896, 4.169034, 27.920052], [4.997217, 4.169372, 35.973575], [5.019898, 4.157769, 44.021221], [5.676317, 6.149961, 22.319993], [5.511052, 5.679071, 30.371678], [5.519138, 5.674493, 38.400384], [5.61164, 5.686853, 46.432799], [3.833612, 2.710942, 30.419846], [3.839587, 2.713993, 38.451436], [3.782508, 2.776097, 46.473302], [0.278628, -0.085041, 24.387223], [0.233385, 0.0, 32.416146], [0.241089, 0.005216, 40.431789], [3.175716, 2.995845, 24.321201], [3.193885, 2.9605, 32.416146], [3.200366, 2.964714, 40.433512], [2.982409, 2.995162, 0.045048], [0.231297, -0.002916, 28.383224], [0.23687, 0.0, 36.422655], [0.267764, -0.007421, 44.437239], [3.196849, 2.970082, 28.370012], [3.19737, 2.9605, 36.422655], [3.18404, 2.96742, 44.447345], [3.254683, 5.66822, 26.33155], [3.248479, 5.647882, 34.424034], [3.260326, 5.650759, 42.454925], [0.17545, 2.674486, 26.338964], [0.182276, 2.687382, 34.414766], [6.106182, 2.692775, 42.444586], [3.207218, 0.2443, 22.389646], [3.132372, 0.274749, 30.390614], [3.146261, 0.273118, 38.421276], [3.186783, 0.272734, 46.453574], [0.289321, 3.230512, 30.393777], [0.291464, 3.233618, 38.430544], [0.260703, 3.203446, 46.495527]]}}, "run_times": ["r²SCAN relaxation of a strained layer in the DFT code, 4 runs (20 atoms): 91 to 124 s each on 16 vCPUs (Intel Xeon).", "r²SCAN bands and permittivity of a strained layer in the DFT code, 2 runs (20 atoms): 103 to 123 s each on 16 vCPUs (AMD EPYC).", "r²SCAN, HSE06, dielectric-dependent hybrid and spin–orbit levels of a strained layer in the DFT code, 2 runs (20 atoms): 263 to 355 s each on 16 vCPUs (Intel Xeon).", "r²SCAN relaxation of the superlattice (120 atoms): 367 s on 16 vCPUs (Intel Xeon)."]}